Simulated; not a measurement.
{"formula": "Sm2CdGe2", "space_group": "P4/mbm", "property": "band gap", "method": {"name": "HSE06, without phonons or spin–orbit coupling", "program": "our DFT code", "known_error": "In our tests HSE06 closed several narrow gaps, of up to 0.3 eV, and an optical one of 0.75 eV. A zero can also be false where the real crystal has a lower symmetry."}, "notes": ["The remaining notes are on the crystal's structure and ground state.", "Sm is calculated as trivalent, with its 4f electrons held in the core, so their moment and levels are left out. Its PAW file is pslibrary's, regenerated with an added f projector that was set by agreement with VASP."], "structure": {"cell": {"a": 7.404, "c": 4.279}, "sites": [["Sm", "4g", 0.1794, 0.6794, 0], ["Cd", "2b", 0, 0, 0.5], ["Ge", "4h", 0.3804, 0.8804, 0.5]], "relaxed_in": "r²SCAN", "starting_structure": "a calculated one from the Materials Project"}, "values": {"band_gap_eV": 0.0}, "ground_state": {"method": "r²SCAN", "program": "our DFT code", "energy_above_hull_meV_per_atom": 0, "band_gap_eV": 0.0, "magnetic_order_without_4f_moments": "none"}, "run_times": {"this_property": ["Our DFT code, HSE06 single point with band energies (10 atoms, 64 k-points, bands at 6 k-points): 3.0 min on 16 vCPUs (AMD EPYC)."]}}